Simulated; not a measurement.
{"material": "amorphous Tb₀.₈La₀.₂O₁.₅ on GaN", "family": "amorphous insulators on GaN and silicon carbide", "design": {"channel": "GaN", "host": "Tb", "guest": "La", "share": 0.2, "nitrogen": 0}, "what": "one cell of amorphous Tb₀.₈La₀.₂O₁.₅", "formula": "La8Tb32O60", "method": "Quenched from the melt with the learned potential PET-MAD, which also gave the vibrations, and relaxed with its cell in r²SCAN (our DFT code). The gap with vibrations is from one snapshot, so its difference from the gap at rest is noisy. A gap is at Γ. It passes over one filled level for every 20 anions, and up to as many empty ones that are spread over fewer than ten atoms. The optical permittivity is from r²SCAN in VASP.", "check_against_measurements": {"summary": "Barriers for holes were compared with 18 photoemission values from three groups, mostly of simple oxides on GaN. A change of insulator within one group's values was 0.63 eV off, against 1.03 eV for predicting no change, but among the metal oxides alone it was hardly better than predicting no change. Barriers for electrons failed the same check (1.6 eV off, no better than no change), and oxynitrides, the interface's own dipole and the other properties are unchecked.", "properties": {"barrier for holes": {"bar": "missed, with an error in a change of 0.63 eV, where 0.5 was allowed and predicting no change gives 1.03", "least_change_taken_as_resolved": "0.65 eV"}}, "failed": {"barrier for electrons": "an error in a change of 1.63 eV, against a bar of 0.50 and 1.60 for predicting no change"}}, "known_limit": "Against 12 measured cases on GaN and SiC, ten of this method's conduction edges were within about 0.8 eV, as often high as low. MgO's was about 3 eV too low, and that of an oxide of Al and Ti 1.5 eV too high. So a change in the barrier for electrons between insulators was no better than predicting none. Where our DFT code holds a lanthanide's 4f shell in the core, it uses pslibrary's PAW files with an added f projector. That projector was set by agreement with VASP, so a repeat in VASP isn't wholly independent.", "caveats": ["The learned potential treated Tb as Y. DFT has Tb with its 4f shell in the core, so the edges leave out any 4f levels.", "By our own rule, a cell is partly crystallised if its cations' strongest Bragg peak is over half a perfect crystal's. Glassy ones have 0.15 to 0.4 of it, and some lie between.", "The hybrid's gaps of these glasses can miss those of real films by about 2 eV either way. Silica's is 9.9 eV against a measured 8.9 (Afanas'ev and Stesmans, 2000), and MgO's barriers on GaN are 2.3 eV for holes and 0.1 for electrons, against a measured 1.2 and 2.8 (Supardan and colleagues, 2019)."], "quench_ps": 14.1, "partly_crystallised": false, "density_g_cm3": 7.552, "optical_permittivity_zz": 3.936, "gap_ev": {"r2scan": 3.991, "hse06": 4.971, "dielectric_dependent_pbe0": 5.74, "dielectric_dependent_pbe0_with_vibrations": 5.535}, "cations": {"La": {"anions_around": 6.625, "median_bond_angstrom": 2.504}, "Tb": {"anions_around": 6.406, "median_bond_angstrom": 2.311}}, "largest_force_left_ev_angstrom": 0.022, "structure_from_learned_potential": {"lattice_angstrom": [[11.589, 0.0, 0.0], [0.0, 11.589, 0.0], [0.0, 0.0, 11.589]], "sites_fractional": [["O", 0.2836, 0.7785, 0.8861], ["Tb", 0.1778, 0.2688, 0.7571], ["Tb", 0.9785, 0.0908, 0.8449], ["O", 0.9973, 0.9805, 0.2053], ["La", 0.8232, 0.0401, 0.1268], ["O", 0.2755, 0.6878, 0.4805], ["Tb", 0.9402, 0.473, 0.8175], ["La", 0.6417, 0.078, 0.4277], ["O", 0.4204, 0.9124, 0.7305], ["Tb", 0.1487, 0.5955, 0.6032], ["Tb", 0.657, 0.8157, 0.287], ["O", 0.0851, 0.463, 0.4662], ["O", 0.4856, 0.7528, 0.0252], ["O", 0.5205, 0.9503, 0.2873], ["O", 0.3722, 0.168, 0.1643], ["Tb", 0.3124, 0.7925, 0.0837], ["O", 0.3331, 0.983, 0.0122], ["O", 0.1894, 0.355, 0.1619], ["Tb", 0.6795, 0.7605, 0.9993], ["O", 0.3013, 0.9326, 0.4798], ["O", 0.0249, 0.705, 0.4985], ["Tb", 0.701, 0.334, 0.5707], ["O", 0.1478, 0.0686, 0.738], ["O", 0.8115, 0.4477, 0.6785], ["O", 0.6019, 0.1747, 0.6077], ["O", 0.8884, 0.1657, 0.9951], ["O", 0.0619, 0.4892, 0.9767], ["O", 0.6229, 0.3481, 0.3989], ["O", 0.2333, 0.8954, 0.2233], ["Tb", 0.3537, 0.0274, 0.3247], ["Tb", 0.46, 0.8145, 0.5456], ["Tb", 0.317, 0.3152, 0.0177], ["O", 0.0338, 0.9403, 0.4818], ["O", 0.1492, 0.7017, 0.0424], ["O", 0.5023, 0.3544, 0.0594], ["O", 0.9743, 0.2591, 0.7534], ["Tb", 0.029, 0.8231, 0.1103], ["O", 0.0607, 0.6957, 0.2571], ["Tb", 0.9634, 0.081, 0.3746], ["Tb", 0.805, 0.3098, 0.2984], ["O", 0.8736, 0.7899, 0.0192], ["O", 0.8512, 0.3971, 0.9712], ["O", 0.5398, 0.6922, 0.3946], ["Tb", 0.007, 0.3145, 0.063], ["La", 0.6859, 0.2893, 0.0], ["O", 0.6419, 0.8219, 0.8312], ["Tb", 0.1753, 0.0626, 0.5507], ["Tb", 0.46, 0.75, 0.8229], ["La", 0.5171, 0.0341, 0.0786], ["O", 0.8082, 0.7378, 0.6541], ["Tb", 0.9679, 0.3472, 0.5743], ["Tb", 0.868, 0.8195, 0.499], ["O", 0.3235, 0.6321, 0.199], ["Tb", 0.9591, 0.5767, 0.3736], ["O", 0.2992, 0.5866, 0.7303], ["O", 0.7986, 0.6931, 0.371], ["Tb", 0.2598, 0.9549, 0.8439], ["Tb", 0.4848, 0.5572, 0.078], ["O", 0.5475, 0.4184, 0.6449], ["O", 0.624, 0.1089, 0.9304], ["O", 0.3219, 0.5075, 0.9839], ["O", 0.8545, 0.9693, 0.7765], ["Tb", 0.5005, 0.3028, 0.2577], ["Tb", 0.6887, 0.607, 0.7203], ["O", 0.0859, 0.9571, 0.9643], ["O", 0.5218, 0.6795, 0.66], ["La", 0.1831, 0.3076, 0.3666], ["O", 0.6748, 0.9073, 0.1144], ["Tb", 0.1861, 0.6122, 0.8802], ["La", 0.1673, 0.0743, 0.1206], ["Tb", 0.386, 0.5813, 0.3679], ["La", 0.8483, 0.562, 0.0822], ["Tb", 0.1541, 0.5474, 0.1478], ["Tb", 0.8998, 0.7816, 0.8122], ["O", 0.8096, 0.6204, 0.8741], ["O", 0.5619, 0.5711, 0.886], ["O", 0.1778, 0.1084, 0.3366], ["O", 0.796, 0.9523, 0.3543], ["Tb", 0.6671, 0.5434, 0.3327], ["O", 0.8154, 0.1982, 0.4594], ["O", 0.0516, 0.2039, 0.4972], ["Tb", 0.4329, 0.4726, 0.7843], ["O", 0.2687, 0.2265, 0.5895], ["O", 0.1463, 0.2187, 0.9584], ["O", 0.5059, 0.4922, 0.2521], ["O", 0.9497, 0.2123, 0.2263], ["La", 0.6453, 0.9994, 0.7429], ["O", 0.0413, 0.6601, 0.7665], ["O", 0.6183, 0.9191, 0.5453], ["O", 0.7293, 0.4308, 0.177], ["O", 0.8314, 0.4439, 0.4338], ["Tb", 0.1571, 0.8103, 0.3922], ["O", 0.6699, 0.6572, 0.1628], ["O", 0.9762, 0.4694, 0.2077], ["Tb", 0.439, 0.2806, 0.548], ["O", 0.096, 0.4363, 0.7], ["O", 0.3594, 0.3939, 0.4091], ["O", 0.3466, 0.3121, 0.8276], ["O", 0.4551, 0.1673, 0.3988], ["O", 0.669, 0.1841, 0.1906]]}, "structure_after_r2scan": {"lattice_angstrom": [[11.712, -0.039, -0.002], [-0.039, 11.65, 0.014], [-0.002, 0.014, 11.533]], "sites_fractional": [["O", 0.2824, 0.7791, 0.8847], ["Tb", 0.1771, 0.2689, 0.7547], ["Tb", 0.9793, 0.0903, 0.8426], ["O", 0.9992, 0.982, 0.204], ["La", 0.8237, 0.0385, 0.1265], ["O", 0.2722, 0.6885, 0.4782], ["Tb", 0.9392, 0.4738, 0.8172], ["La", 0.6449, 0.0798, 0.4266], ["O", 0.4241, 0.9122, 0.7282], ["Tb", 0.1473, 0.5964, 0.6026], ["Tb", 0.657, 0.8167, 0.2899], ["O", 0.0839, 0.4635, 0.4648], ["O", 0.486, 0.7525, 0.0247], ["O", 0.5194, 0.9484, 0.2904], ["O", 0.3713, 0.1683, 0.1654], ["Tb", 0.313, 0.7918, 0.0838], ["O", 0.3364, 0.9833, 0.0113], ["O", 0.187, 0.3543, 0.1626], ["Tb", 0.6799, 0.7608, 0.9995], ["O", 0.2993, 0.9311, 0.4794], ["O", 0.0231, 0.7069, 0.4996], ["Tb", 0.701, 0.3346, 0.5718], ["O", 0.1479, 0.0709, 0.7384], ["O", 0.8073, 0.45, 0.6819], ["O", 0.6048, 0.1715, 0.61], ["O", 0.892, 0.1631, 0.9951], ["O", 0.0604, 0.4907, 0.9804], ["O", 0.6251, 0.348, 0.3985], ["O", 0.2318, 0.8963, 0.2216], ["Tb", 0.3542, 0.0278, 0.3252], ["Tb", 0.4623, 0.8154, 0.5435], ["Tb", 0.3168, 0.3161, 0.0176], ["O", 0.0338, 0.94, 0.4817], ["O", 0.1512, 0.7011, 0.0432], ["O", 0.5027, 0.3541, 0.0575], ["O", 0.9718, 0.2607, 0.7535], ["Tb", 0.0303, 0.8246, 0.1081], ["O", 0.0575, 0.6936, 0.2553], ["Tb", 0.9629, 0.0825, 0.3745], ["Tb", 0.809, 0.3149, 0.2969], ["O", 0.8727, 0.7963, 0.0189], ["O", 0.8514, 0.3954, 0.972], ["O", 0.5384, 0.6918, 0.3938], ["Tb", 0.0075, 0.3131, 0.0628], ["La", 0.6854, 0.2893, 0.0009], ["O", 0.6408, 0.8194, 0.8283], ["Tb", 0.1747, 0.0611, 0.5497], ["Tb", 0.4591, 0.7495, 0.8216], ["La", 0.5182, 0.0352, 0.0798], ["O", 0.8093, 0.737, 0.6565], ["Tb", 0.9655, 0.3458, 0.5735], ["Tb", 0.8672, 0.8221, 0.5012], ["O", 0.3224, 0.6301, 0.1999], ["Tb", 0.9557, 0.578, 0.3764], ["O", 0.2995, 0.5873, 0.7285], ["O", 0.7974, 0.6946, 0.375], ["Tb", 0.2631, 0.956, 0.8425], ["Tb", 0.4857, 0.5573, 0.0774], ["O", 0.5467, 0.4175, 0.6426], ["O", 0.6262, 0.1075, 0.9306], ["O", 0.3241, 0.5069, 0.9812], ["O", 0.8555, 0.9685, 0.7721], ["Tb", 0.5021, 0.303, 0.2576], ["Tb", 0.6878, 0.6082, 0.722], ["O", 0.09, 0.9555, 0.9623], ["O", 0.5203, 0.6777, 0.6577], ["La", 0.1855, 0.3075, 0.3693], ["O", 0.6729, 0.9077, 0.1151], ["Tb", 0.1861, 0.6104, 0.8803], ["La", 0.1689, 0.0747, 0.1191], ["Tb", 0.3852, 0.5796, 0.3704], ["La", 0.8463, 0.56, 0.0831], ["Tb", 0.1503, 0.5475, 0.1515], ["Tb", 0.9019, 0.7816, 0.8136], ["O", 0.8098, 0.6221, 0.8775], ["O", 0.563, 0.5722, 0.8858], ["O", 0.1777, 0.1092, 0.339], ["O", 0.797, 0.955, 0.352], ["Tb", 0.6647, 0.5442, 0.3347], ["O", 0.8174, 0.2, 0.4584], ["O", 0.0516, 0.2033, 0.4999], ["Tb", 0.433, 0.4743, 0.7832], ["O", 0.2677, 0.2265, 0.5857], ["O", 0.1474, 0.2192, 0.9568], ["O", 0.5049, 0.4922, 0.2532], ["O", 0.9501, 0.2125, 0.2261], ["La", 0.6475, 0.9982, 0.7418], ["O", 0.0407, 0.6587, 0.7667], ["O", 0.6238, 0.916, 0.5413], ["O", 0.7236, 0.4313, 0.1753], ["O", 0.8293, 0.4449, 0.4378], ["Tb", 0.1556, 0.8109, 0.3914], ["O", 0.6702, 0.6573, 0.1652], ["O", 0.9685, 0.4648, 0.2118], ["Tb", 0.4402, 0.2772, 0.5502], ["O", 0.0945, 0.4362, 0.6997], ["O", 0.3625, 0.39, 0.4087], ["O", 0.3455, 0.313, 0.8249], ["O", 0.4592, 0.1654, 0.3996], ["O", 0.6693, 0.1838, 0.1914]]}, "run_times": ["r²SCAN and HSE06 on the channel's crystal in our DFT code (4 atoms): 11 s on 16 vCPUs (Intel Xeon).", "melt, quench and vibrations of the glass with PET-MAD, 6 runs (100 atoms): 1,936 to 3,171 s each on 4 vCPUs (AMD EPYC).", "r²SCAN relaxation of the glass in our DFT code, 6 runs (100 atoms): 165 to 871 s each on 16 vCPUs (AMD EPYC, Intel Xeon).", "levels of the glass in our DFT code, once with HSE06 and twice with dielectric-dependent PBE0, 6 runs (100 atoms): 283 to 722 s each on 16 vCPUs (AMD EPYC, Intel Xeon).", "melt and quench of the insulator on the channel with PET-MAD, 10 runs (277 atoms): 1,294 to 1,531 s each on 16 vCPUs (AMD EPYC).", "r²SCAN relaxation of the stack in our DFT code, 10 runs (367 atoms): 445 to 1,188 s each on 16 vCPUs (AMD EPYC, Intel Xeon)."]}